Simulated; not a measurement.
{"step": "Ru(Me-amd)2(CO)2* + O* → Ru(CH3NC(CH3)NCH2)(Me-amd)(CO)2* + OH*", "abbreviations": {"Me-amd": "N,N'-dimethylacetamidinate, C4H9N2"}, "face": "Ru(10-15)", "about": "Part of a network of reactions for the thermal atomic layer deposition of Ru on itself. The slab was cut from the crystal at rev-vdW-DF2's lattice (a = 2.711, c = 4.276 Å), and is 7.2 Å thick, with its lowest 50% of atoms held. It has narrow (0001) terraces, between steps of both close-packed sorts. In rev-vdW-DF2's tests of this slab with Cl, CO and an adatom, a finer k-mesh than the energies' moved an energy of adsorption by up to 0.01 eV (0.6%), a wider cell (where the site was the same) by 0.01 eV (0.6%), and more held layers by 0.13 eV (7.0%), where the percentages are of those energies' mean size.", "method": "Plane-wave PAW DFT in our DFT code. rev-vdW-DF2 made the structures and vibrations, from starts that learned potentials proposed, and r²SCAN+rVV10, optB88-vdW and RPBE are single points on those structures. optB88-vdW is close kin to rev-vdW-DF2, so their agreement shows little, and RPBE has no dispersion, so it binds large fragments too weakly. A star marks what is adsorbed. Each fragment is alone in its cell on a clean face, where a film that grows is crowded and rough. Energies are electronic, with no zero-point energy unless they say so. The slab is Ru100, with its lowest 50 atoms held, in a cell of 1.69 nm² by 25 Å, with a dipole correction. Its k-mesh is 2×2 shifted for structures and 2×2 shifted for energies, which are extrapolated from a Gaussian smearing of 0.2 eV. Each energy had a search for lower electronic states. rev-vdW-DF2's also tested for a magnet, and the other methods have spin only where it found one. Wavenumbers are with the slab held still, so by the reduced mass the stretch of a bond to one of its atoms is too low, by up to about half where that atom is much the lighter. Reactants and products are each at their lowest found, and apart, from runs that aren't among those timed here. For a metal complex that any cycle doses, a whole silane, H2, O2, O3 and N2O, that is only among the forms in which it lands from the gas. Atoms count as bonded within 1.22 times the sum of their covalent radii plus 0.1 Å, and hollows of different stacking aren't told apart.", "search": "The learned potential PET-MAD began 18 scans and 40 guesses with the bonds half made, and refined the lowest, which it also tried at 24 other places. Another learned potential climbed from 32 copies of the lowest tops. DFT tried 4 of the lowest paths, and a lower one may exist. Moves between sites and conformers are taken to be faster than the step. One calculator jumped between all these structures, which is the likely cause of any warning on its trajectory's energy.", "known_errors": ["Against 15 barriers of small molecules on Ru, Rh, Ir and NiAl, derived from measurements (three are those of functionals that match molecular beams, one of them RPBE), the mean absolute error was 0.41 eV (46% of the mean size) in rev-vdW-DF2, 0.50 (55%) in r²SCAN+rVV10, 0.35 (39%) in optB88-vdW and 0.16 (18%) in RPBE. On average rev-vdW-DF2 put the 7 from the gas 0.56 eV (77%) too low, the 5 splittings on the surface 0.29 eV (31%) too low and the 3 recombinations 0.28 eV (22%) too high. In rev-vdW-DF2, 29 differences between them of over 0.2 eV (0.87 on average) were 58% off, and 86% had the right sign. So rev-vdW-DF2 missed our pass mark (0.2 eV and 25%, with differences under 50% off and 85% right in sign). RPBE met it. Trends between faces are barely tested. No measured case had a halogen, a precursor or a large ligand, or was on Mo or a silicide.", "In all 26 whole reactions that were checked against tabulated enthalpies (of metal halides, carbonyls and RuO₄), all four methods put the way from the gaseous precursor to the film too far uphill, by a mean 1.6 to 1.9 eV a molecule (47% to 57% of the mean size). Their spread doesn't show this error, and how it's shared among the steps is unknown.", "A random 162 steps were searched again on PET-MAD alone, about three times as hard and from another seed. In rev-vdW-DF2 its top was over 0.1 eV lower (about 14% of a typical barrier) in 24, and that much higher in 11. Only 10 of the lower ones were converged saddles that lead to the products, and those were at most 0.5 eV lower.", "As a test of the program alone, VASP made r²SCAN+rVV10 single points on the same structures for 1099 steps of smaller fragments without spin. Its barriers differed from our DFT code's by a mean 0.004 eV (0.6% of their mean size), and by at most 0.03."], "outcome": "The top is a saddle that was converged on DFT's forces, with a negative curvature along its mode. DFT relaxations from its two sides gave the structures before and after it. Those could stop at 0.05 eV/Å, so either may be a shelf and no true minimum.", "top_above_the_reactants_eV": {"rev-vdW-DF2": 1.93, "r²SCAN+rVV10": 1.94, "optB88-vdW": 1.92, "RPBE": 1.99, "range": "0.07 eV, 4% of their mean size (0.02 eV without RPBE)"}, "reaction_energy_eV": {"rev-vdW-DF2": 0.1, "r²SCAN+rVV10": 0.1, "optB88-vdW": 0.13, "RPBE": 0.18, "range": "0.08 eV, 63% of their mean size (0.03 eV without RPBE)", "signs": "agree"}, "rates": {"about": "By transition-state theory, at kT/h over the highest in free energy of the top and the two sides, with no tunnelling, diffusion or count of equivalent paths. Where two fragments meet, a constant is per site, and is to be multiplied by both coverages. The adsorbate's atoms vibrate harmonically on a rigid slab, with imaginary modes and those under 50 cm⁻¹ raised to that, which understates the entropy of what is loosely bound.", "°C": [200, 300, 400], "forward": {"rev-vdW-DF2_zero_point_change_to_the_top_eV": -0.14, "rev-vdW-DF2_prefactor_over_the_top_at_300_°C_per_s": "1.2e+13", "log10_rate_constant_per_s": {"rev-vdW-DF2": [-6.1, -2.7, -0.3], "r²SCAN+rVV10": [-6.2, -2.8, -0.4], "optB88-vdW": [-6.0, -2.6, -0.2], "RPBE": [-6.8, -3.2, -0.8], "range": [0.8, 0.6, 0.6], "range_without_RPBE": [0.2, 0.2, 0.2]}}, "backward": {"rev-vdW-DF2_zero_point_change_to_the_top_eV": -0.09, "rev-vdW-DF2_prefactor_over_the_top_at_300_°C_per_s": "7.3e+11", "log10_rate_constant_per_s": {"rev-vdW-DF2": [-6.7, -3.5, -1.2], "r²SCAN+rVV10": [-6.9, -3.6, -1.3], "optB88-vdW": [-6.3, -3.1, -0.9], "RPBE": [-6.5, -3.3, -1.1], "range": [0.6, 0.5, 0.4], "range_without_RPBE": [0.6, 0.5, 0.4]}}}, "in_rev-vdW-DF2": {"apart": {"Ru(Me-amd)2(CO)2*": "Ru to 2 Ru; N to 1 Ru (×3); C to 1 Ru (×3); N to 2 Ru; O to 1 Ru", "O*": "O to 2 Ru", "Ru(CH3NC(CH3)NCH2)(Me-amd)(CO)2*": "Ru to 5 Ru; C to 1 Ru (×2); N to 2 Ru (×2); C to 2 Ru; O to 1 Ru", "OH*": "O to 2 Ru"}, "along_the_path": {"before": {"eV_against_the_top_on_the_structures_mesh": -1.44, "parting_C28–H30_Å": 1.1, "forming_H30–O36_Å": 2.25, "bonded": "Ru to 2 Ru; N to 1 Ru (×4); C to 1 Ru (×2); O to 1 Ru; O to 2 Ru"}, "top": {"eV_against_the_top_on_the_structures_mesh": 0.0, "parting_C28–H30_Å": 1.52, "forming_H30–O36_Å": 1.13, "bonded": "Ru to 2 Ru; N to 1 Ru (×4); C to 1 Ru (×3); O to 1 Ru; O to 2 Ru"}, "after": {"eV_against_the_top_on_the_structures_mesh": -0.97, "parting_C28–H30_Å": 3.59, "forming_H30–O36_Å": 0.97, "bonded": "Ru to 2 Ru; N to 1 Ru (×4); C to 1 Ru (×3); O to 1 Ru; O to 3 Ru"}}, "at_the_top": {"bonds_to_the_slab_Å": {"Ru1–Ru(s)": [2.68, 2.74], "N6–Ru(s)": [2.08], "C7–Ru(s)": [2.21], "N12–Ru(s)": [2.05], "N21–Ru(s)": [2.05], "N27–Ru(s)": [2.2], "C28–Ru(s)": [2.42], "C32–Ru(s)": [2.07], "O33–Ru(s)": [2.17], "O36–Ru(s)": [1.93, 2.15]}, "own_bonds_Å": {"Ru1–N6": 2.06, "C2–N6": 1.46, "N6–C7": 1.41, "C7–C8": 1.5, "Ru1–N12": 2.29, "C7–N12": 1.43, "N12–C13": 1.46, "C17–N21": 1.47, "N21–C22": 1.33, "C22–C23": 1.5, "Ru1–N27": 2.43, "C22–N27": 1.38, "N27–C28": 1.45, "Ru1–C32": 1.94, "C32–O33": 1.25, "Ru1–C34": 1.87, "C34–O35": 1.17}, "bader_charge_e": -1.71, "bader_charges_e": {"Ru1": 0.82, "C2": 0.34, "N6": -1.0, "C7": 0.6, "C8": 0.03, "N12": -0.99, "C13": 0.33, "C17": 0.31, "N21": -1.1, "C22": 0.95, "C23": 0.01, "N27": -1.04, "C28": 0.04, "C32": 0.53, "O33": -1.14, "C34": 0.84, "O35": -1.14, "O36": -0.97}, "work_function_eV": {"clean": 4.87, "with_it": 4.21}, "d_band_centre_of_the_bonded_atoms_when_clean_eV": -1.39, "largest_move_of_a_slab_atom_Å": 0.15, "wavenumbers_cm-1": "1099i 50 60 76 79 93 103 115 126 146 155 158 166 175 187 193 198 205 221 225 231 240 256 261 267 271 288 308 328 338 343 361 396 408 428 433 469 473 484 509 511 523 529 541 546 567 576 602 652 732 804 885 909 976 995 996 1019 1020 1067 1067 1086 1087 1099 1112 1119 1127 1141 1183 1218 1293 1303 1350 1351 1354 1369 1380 1388 1401 1404 1407 1410 1421 1423 1425 1430 1438 1447 1453 1485 1630 1905 2892 2894 2898 2904 2939 2946 2951 2955 2962 2987 2991 3008 3024 3026 3031 3076 3086", "structure_Å": "Ru1 0.00 0.00 1.80; C2 0.63 -2.90 2.79; H3 0.43 -2.66 3.84; H4 1.69 -2.72 2.57; H5 0.42 -3.97 2.61; N6 -0.17 -2.05 1.91; C7 -1.56 -2.18 1.81; C8 -2.32 -3.32 2.42; H9 -1.79 -4.27 2.26; H10 -3.31 -3.42 1.95; H11 -2.45 -3.17 3.51; N12 -2.12 -0.87 1.75; C13 -3.40 -0.65 2.42; H14 -3.69 0.40 2.30; H15 -4.20 -1.27 1.96; H16 -3.32 -0.89 3.49; C17 -3.50 2.97 2.71; H18 -3.58 4.06 2.85; H19 -3.37 2.48 3.69; H20 -4.45 2.62 2.27; N21 -2.41 2.62 1.79; C22 -1.15 2.81 2.15; C23 -0.81 3.55 3.42; H24 -0.13 2.97 4.06; H25 -1.70 3.80 4.00; H26 -0.30 4.49 3.16; N27 -0.12 2.38 1.33; C28 1.21 2.87 1.64; H29 1.96 2.17 1.26; H30 1.41 4.37 1.64; H31 1.42 2.93 2.73; C32 1.78 0.04 1.03; O33 2.94 0.30 1.40; C34 0.47 0.31 3.58; O35 0.83 0.52 4.67; O36 2.00 5.33 1.52; Ru(s) 0.85 -0.23 -0.80; Ru(s) -1.83 -0.17 -0.16; Ru(s) -0.49 -2.49 -0.10; Ru(s) -3.06 2.31 -0.13; Ru(s) -0.54 2.13 -0.82; Ru(s) 2.76 3.90 0.11; Ru(s) 4.12 1.49 0.03; Ru(s) 1.45 6.44 0.04"}}, "notes": ["Ru(Me-amd)2(CO)2* is taken as it lands from the gas, with no full bond from its Ru to the slab. A form with one may be much lower, and may be the one in which it lands on another face.", "Whatever has over nine atoms other than H is in a wider cell than the rest. Each energy is taken against its own cell's clean slab."], "run_times": ["a search for a fragment's poses with the learned potential PET-MAD (135 atoms): 2,408 s on 16 vCPUs (AMD EPYC).", "a search for a step's saddles with the learned potential PET-MAD (136 atoms): 2,836 s on 16 vCPUs (AMD EPYC).", "rev-vdW-DF2 search for a saddle and its ends in our DFT code, with the learned potential PET-MAD choosing the steps, 2 runs (136 atoms): 1,801 to 1,991 s each on 16 vCPUs (AMD EPYC, Intel Xeon).", "rev-vdW-DF2 relaxation of a slab in our DFT code (100 atoms): 60 s on 16 vCPUs (AMD EPYC).", "rev-vdW-DF2 single point on a slab in our DFT code, with a search for lower electronic states, 3 runs (100 to 136 atoms): 44 to 832 s each on 16 vCPUs (AMD EPYC, Intel Xeon).", "r²SCAN+rVV10 single point on a slab in our DFT code, with a search for lower electronic states, 2 runs (100 to 136 atoms): 226 to 520 s each on 16 vCPUs (AMD EPYC, Intel Xeon).", "optB88-vdW single point on a slab in our DFT code, with a search for lower electronic states, 2 runs (100 to 136 atoms): 54 to 162 s each on 16 vCPUs (AMD EPYC, Intel Xeon).", "RPBE single point on a slab in our DFT code, with a search for lower electronic states, 2 runs (100 to 136 atoms): 57 to 59 s each on 16 vCPUs (AMD EPYC, Intel Xeon).", "searches for saddles and their ends with a learned potential, and not DFT (136 atoms): 18 s on one shared H100.", "rev-vdW-DF2 force constants of an adsorbate by finite differences in our DFT code, 6 runs (136 atoms): 1,474 to 3,063 s each on 16 vCPUs (AMD EPYC, Intel Xeon)."]}